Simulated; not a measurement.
{"formula": "Ni4Pt2Ga", "space_group": "P1", "property": "Bader charges", "method": {"name": "r²SCAN, with Bader's analysis of the density", "program": "our DFT code", "known_error": "In our tests on over 100 crystals, our DFT code's and VASP's mean charges of an element differed by 0.01 e in the median, and by about 0.3 e at most, in perchlorates, where our DFT code's match a calculation with all the electrons."}, "notes": ["Sites are numbered by element in the order of the structure's list, and are given only where an element's atoms differ by 0.05 e or more.", "A Bader charge is not an oxidation state: in a salt it's usually smaller, and in an alloy it also counts how the atoms share the space.", "Our own script averages the atoms' charges, and gives any maximum of the density on a bond between two like atoms of a non-metal or metalloid to those atoms.", "Electrons between the atoms, as in an electride, count as an atom's unless the density has a maximum there.", "The values leave out spin–orbit coupling.", "The remaining notes are on the crystal's structure and ground state.", "r²SCAN can give a metal moments that are too large, or that the real one lacks, and can choose the wrong order."], "values": {"mean_charges_e": {"Ni": 0.13, "Pt": -0.59, "Ga": 0.65}, "charges_of_unlike_sites_e": {"Ni1": 0.17, "Ni2": 0.15, "Ni3": 0.12, "Ni4": 0.08, "Ni5": 0.13, "Ni6": 0.14, "Ni7": 0.21, "Ni8": 0.09, "Pt1": -0.5, "Pt2": -0.66, "Pt3": -0.61, "Pt4": -0.6, "Ga1": 0.63, "Ga2": 0.68}, "mean_basin_volumes_Å3": {"Ni": 10.8, "Pt": 16.7, "Ga": 10.7}}, "structure": {"cell": {"a": 5.074, "b": 6.121, "c": 6.766, "alpha": 64.11, "beta": 68.96, "gamma": 74.19}, "sites": [["Ni", "1a", 0, 0, 0], ["Ni", "1a", 0.0478, 0.1894, 0.2816], ["Ni", "1a", 0.1292, 0.5818, 0.2825], ["Ni", "1a", 0.1937, 0.7754, 0.5571], ["Ni", "1a", 0.2795, 0.1409, 0.5775], ["Ni", "1a", 0.4138, 0.7328, 0.8555], ["Ni", "1a", 0.6292, 0.4671, 0.418], ["Ni", "1a", 0.7661, 0.0461, 0.69], ["Pt", "1a", 0.3293, 0.3336, 0.837], ["Pt", "1a", 0.4766, 0.888, 0.1312], ["Pt", "1a", 0.5743, 0.2975, 0.1591], ["Pt", "1a", 0.8601, 0.4441, 0.7043], ["Ga", "1a", 0.7153, 0.8693, 0.434], ["Ga", "1a", 0.9145, 0.6257, 0.9818]], "relaxed_in": "r²SCAN", "starting_structure": "a calculated one from the Alexandria database"}, "ground_state": {"method": "r²SCAN", "program": "our DFT code", "energy_above_hull_meV_per_atom": 85, "magnetic_order": "ferromagnetic"}, "run_times": {"this_property": ["Our DFT code, r²SCAN single point with Bader charges (14 atoms, 560 k-points, spin-polarised): 12 min on 16 vCPUs (Intel Xeon)."]}}